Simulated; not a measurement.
{"formula": "KLaP2S6", "space_group": "P2_1/c", "property": "dielectric response", "method": {"name": "r²SCAN perturbation theory, at 0 K", "program": "dft", "known_error": "In our tests against measurements, in r²SCAN, electronic permittivities of main-group and closed-shell compounds were typically 4% too high (65 crystals), and static ones under 20 were 4% off (85, mostly measured at room temperature)."}, "notes": ["The indices and the reflectance, at normal incidence, hold well below the gap and above the vibrations, and the polarisability is by Clausius and Mossotti's relation. A single permittivity is a mean over directions, and the single index and the reflectance follow from the mean electronic permittivity. The principal indices are listed lowest first, and the birefringence is their spread.", "Tensors have x along a and y in the plane of a and b, and a Born tensor is that of the atom at its site's listed position, with a row for each direction of the field. An element's sites are numbered in the structure's order.", "The listed frequencies are harmonic, at Γ and transverse, with each degenerate set given once. Stability away from Γ wasn't calculated.", "The remaining notes are on the crystal's structure and ground state.", "The gap in r²SCAN is typically 20 to 30% too narrow, by our tests."], "caution": "Some of these results are doubtful; see the notes after them.", "values": {"static_permittivity": 8.88, "electronic_permittivity": 4.72, "ionic_permittivity": 4.16, "refractive_index": 2.17, "principal_refractive_indices": [2.068, 2.177, 2.267], "birefringence": 0.199, "reflectance_below_the_gap": 0.137, "electronic_polarisability_Å3_per_formula_unit": 32.8, "static_permittivity_tensor": [[7.76, 0, -0.8], [0, 8.38, 0], [-0.8, 0, 10.5]], "electronic_permittivity_tensor": [[4.34, 0, -0.23], [0, 4.74, 0], [-0.23, 0, 5.08]], "born_charges_e": [{"site": "K", "mean": 1.31, "tensor": [[1.51, 0.08, 0.18], [-0.02, 1.21, -0.08], [0.11, -0.1, 1.21]]}, {"site": "La", "mean": 3.72, "tensor": [[3.15, -0.45, -0.34], [-0.29, 3.75, 0.31], [-0.61, 0.43, 4.27]]}, {"site": "P1", "mean": 2.02, "tensor": [[1.75, 0.3, -0.39], [0.16, 1.68, -0.42], [-0.43, -0.22, 2.63]]}, {"site": "P2", "mean": 2.03, "tensor": [[1.42, -0.44, 0.06], [-1.12, 2.19, -0.57], [0.22, -0.29, 2.48]]}, {"site": "S1", "mean": -1.52, "tensor": [[-1.77, -0.36, 0.46], [-0.17, -0.97, 0.19], [0.48, 0.21, -1.82]]}, {"site": "S2", "mean": -1.46, "tensor": [[-1.39, -0.1, -0.17], [-0.22, -1.12, 0.44], [0.05, 0.32, -1.87]]}, {"site": "S3", "mean": -1.62, "tensor": [[-0.93, 0.01, -0.09], [-0.03, -2.57, -0.93], [-0.06, -0.94, -1.35]]}, {"site": "S4", "mean": -1.53, "tensor": [[-0.93, 0.33, 0.24], [0.33, -1.5, -0.02], [0.1, -0.02, -2.16]]}, {"site": "S5", "mean": -1.48, "tensor": [[-1.27, -0.27, 0.13], [-0.27, -1.09, 0.04], [0.11, 0.22, -2.09]]}, {"site": "S6", "mean": -1.48, "tensor": [[-1.54, -0.16, -0.05], [-0.03, -1.58, 0.54], [0.02, 0.55, -1.3]]}], "infrared_active_frequencies_cm-1": [63, 68, 78, 78, 80, 87, 92, 94, 100, 103, 109, 111, 112, 117, 119, 121, 124, 128, 133, 133, 134, 144, 151, 163, 164, 166, 174, 196, 196, 204, 206, 208, 221, 234, 239, 242, 244, 262, 262, 271, 277, 287, 289, 381, 384, 448, 449, 555, 557, 566, 568, 585, 585, 591, 592, 627, 634], "permittivity_that_each_adds": [0.02, 0.01, 0.04, 0.22, 0.0, 0.16, 0.12, 0.01, 0.04, 0.18, 0.47, 0.02, 0.09, 0.14, 0.19, 0.79, 0.31, 0.04, 0.12, 0.12, 0.01, 0.02, 0.06, 0.09, 0.03, 0.01, 0.0, 0.05, 0.01, 0.03, 0.01, 0.0, 0.01, 0.0, 0.04, 0.01, 0.1, 0.01, 0.01, 0.02, 0.04, 0.06, 0.1, 0.0, 0.0, 0.03, 0.03, 0.0, 0.0, 0.04, 0.02, 0.02, 0.03, 0.07, 0.02, 0.07, 0.01], "other_optical_frequencies_cm-1": [48, 55, 55, 60, 68, 77, 79, 88, 88, 90, 95, 99, 100, 108, 109, 112, 117, 118, 119, 126, 131, 132, 144, 146, 148, 150, 161, 166, 173, 176, 189, 194, 198, 202, 212, 214, 236, 241, 246, 251, 258, 261, 273, 276, 286, 290, 383, 384, 448, 449, 552, 556, 568, 572, 578, 588, 600, 600, 627, 643], "highest_polar_longitudinal_frequency_cm-1": 644}, "structure": {"cell": {"a": 12.103, "b": 7.608, "c": 11.451, "beta": 109.74}, "sites": [["K", "4e", 0.1293, 0.0949, 0.3736], ["La", "4e", 0.3505, 0.607, 0.5965], ["P", "4e", 0.2097, 0.6179, 0.2658], ["P", "4e", 0.3286, 0.1, 0.754], ["S", "4e", 0.1145, 0.5239, 0.3645], ["S", "4e", 0.1297, 0.7011, 0.0904], ["S", "4e", 0.2255, 0.2147, 0.1443], ["S", "4e", 0.323, 0.6932, 0.8604], ["S", "4e", 0.4099, 0.1833, 0.931], ["S", "4e", 0.4452, 0.5171, 0.1846]], "relaxed_in": "r²SCAN", "starting_structure": "a measured one from the Crystallography Open Database"}, "ground_state": {"method": "r²SCAN", "program": "dft", "energy_above_hull_meV_per_atom": 0, "magnetic_order": "none"}, "notes_on_the_results": {"notes": ["The k-mesh may be coarse for the vibrations. It wasn't refined further, since a small error in their forces would change the static permittivity by under 4%.", "Of the 4.16 that the ions add to the mean permittivity, 0.79 comes from the vibration at 121 cm⁻¹ (kinetic energy 40% La, 35% S, 14% P and 11% K) and 0.47 from that at 109 cm⁻¹ (47% S and 40% K). The lowest vibration that adds 0.1 or more is at 78 cm⁻¹ (38% La, 31% S and 29% K), and adds 0.22. The polar vibrations' mean frequency, weighted by what each adds and taken over inverse squares, is 122 cm⁻¹.", "The lowest optical vibration's kinetic energy is 40% S, 33% La, 14% K and 13% P, and the highest one's 63% P and 37% S.", "The structure's symmetry forbids piezoelectricity."]}, "run_times": {"this_property": ["r²SCAN DFPT Γ-point phonons, permittivity and Born charges with their ground state (40 atoms, 12 k-points, further k-points of its own for the field's response): 2.4 min on 16 vCPUs (Intel Xeon)."]}}